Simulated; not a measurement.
{"formula": "Mn(BF4)F", "space_group": "C2/c", "property": "magnetic ground state among collinear orders", "method": {"name": "r²SCAN+U (U = 1.7 eV on Mn)", "program": "dft", "known_error": "On oxides and halides with a U in our tests, it told rightly whether a magnet has a net moment or is an antiferromagnet in 158 of 184, missed measured ordered moments by 0.3 μB on average, and gave an order to 10 of 11 that really have none. Its competing phases and elements may have used one too. Put on one zero, their energies agreed within 0.13 meV per atom in nine of ten, but about one magnetic run in fifty ended in another state."}, "notes": ["The moments are spins alone, and a site's is that within a sphere whose radius is about 0.4 of its atom's shortest bond.", "In our tests on five chlorides and bromides, the gap in r²SCAN with a U was up to 1.5 eV too narrow. We have tested no fluoride, whose gap may be several eV too narrow."], "caution": "Some of these results are doubtful; see the notes after them.", "values": {"magnetic_order": "antiferromagnetic", "kind_of_order_is_decided_in_this_method": true, "net_moment_μB_per_formula_unit": 0.0, "site_moments_μB": {"Mn": [4.12, -4.12]}, "list_of_orders": [{"order": "the ground state's order (spins opposed in all of the Mn–Mn pairs at 3.79 Å, all at 5.27 Å and none at 5.29 Å)", "energy_meV_per_magnetic_atom": -10.2}, {"order": "spins opposed in all of the Mn–Mn pairs at 3.79 Å, none at 5.27 Å and all at 5.29 Å", "energy_meV_per_magnetic_atom": -10.2}, {"order": "spins opposed in all of the Mn–Mn pairs at 3.79 Å, half at 5.27 Å and half at 5.29 Å", "energy_meV_per_magnetic_atom": -9.9}, {"order": "spins opposed in half of the Mn–Mn pairs at 3.79 Å, half at 5.27 Å and all at 5.29 Å", "energy_meV_per_magnetic_atom": -5.2}, {"order": "parallel spins", "energy_meV_per_magnetic_atom": 0}]}, "structure": {"cell": {"a": 7.731, "b": 7.23, "c": 7.581, "beta": 119.98}, "sites": [["Mn", "4a", 0, 0, 0], ["B", "4e", 0, 0.402, 0.25], ["F", "4e", 0, 0.9201, 0.25], ["F", "8f", 0.0135, 0.2902, 0.4082], ["F", "8f", 0.1699, 0.5134, 0.3256]], "relaxed_in": "r²SCAN+U (U = 1.7 eV on Mn)", "starting_structure": "a calculated one from the Alexandria database"}, "ground_state": {"method": "r²SCAN+U", "program": "dft", "energy_above_hull_meV_per_atom": 15}, "notes_on_the_results": {"notes": ["By their coarse meshes of k-points, the list's energies can be several meV off.", "Spins are opposed in all of the Mn–Mn pairs at 3.79 Å and in all at 5.27 Å. The spins form alternating (001) layers, 3.3 Å apart. The pairs that F bridges at over 140° are Mn–F–Mn at 3.79 Å (146°), all opposed.", "This is the lowest state found from eight collinear starts. The list's distances and energies, per Mn, are from rougher runs with fewer k-points, on the structure relaxed from parallel spins. With the full k-points, and relaxed only where that promised a gain, this state lies 10.2 meV per Mn below parallel spins. Relaxing this order promised next to no gain, so its structure is the one to which the parallel start relaxed. The list leaves out further states, from −5.1 up."]}}